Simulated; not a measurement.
{"formula": "CdZn3Se4", "space_group": "P-4m2", "property": "point defect", "of": {"defect": "interstitial H"}, "method": {"name": "DD-RSH-CAM supercell at one k-point, with the atoms held where r²SCAN+rVV10 left them after a search in PBEsol, and corrected for its size", "program": "VASP 6.6.1, with our DFT code for the band gap and the permittivities, and pydefect 0.10.1 for the correction", "known_error": "Hydrogen's levels were 0.13 eV from measured ones on average in eight semiconductors."}, "notes": ["Charges from +1 to −1 were calculated, in a supercell of 64 atoms whose images lie 11.5 Å apart. There, at one mean-value k-point, away from Γ, VASP relaxed twelve defect structures with PBEsol, and then, with r²SCAN+rVV10, the best at each charge that the defect held. A relaxation stops, often at its first step in the second functional, once it is predicted to gain under 4 meV more in the first or 8 meV in the second, and that gain is counted. One that runs out of steps may have up to 50 meV left. The size correction (after Kumagai and Oba) uses a static permittivity of 9.5 to 9.6 by axis.", "Only its likeliest places were calculated, so a lower one may have been missed. Only the nearest neighbours are listed, so longer bonds may be left out.", "The remaining notes are on the crystal's structure and ground state.", "The gap in r²SCAN+rVV10 is typically 20 to 30% too narrow, by our tests."], "values": {"host_band_gap_eV": 2.69, "stable_charges": [1, -1], "transition_levels": [{"charges": "+1/-1", "above_valence_band_eV": 2.03, "below_conduction_band_eV": 0.67}]}, "structure": {"cell": {"a": 4.051, "c": 11.604}, "sites": [["Cd", "1a", 0, 0, 0], ["Zn", "1d", 0, 0, 0.5], ["Zn", "2f", 0.5, 0.5, 0.2616], ["Se", "2g", 0, 0.5, 0.1432], ["Se", "2g", 0, 0.5, 0.6192]], "relaxed_in": "r²SCAN+rVV10", "starting_structure": "a calculated one from the Alexandria database"}, "ground_state": {"method": "r²SCAN+rVV10", "program": "our DFT code", "energy_above_hull_meV_per_atom": 10, "magnetic_order": "none"}, "notes_on_the_results": {"notes": ["VASP then ran DD-RSH-CAM on three of the defect's structures and on the perfect cell, with the atoms held. Those are the states that were stable in r²SCAN or might become so, and the hybrid hasn't tested any other charge. The valence-band top is the perfect cell's highest level, moved by r²SCAN's step from its k-point to the true top, and the gap of 2.7 eV is DD-RSH-CAM's by our DFT code. DD-RSH-CAM's share of exact exchange falls from 100% at short range to 16% at long range, which is the inverse of the crystal's electronic permittivity, and is half way between at 0.4 Å.", "As the Fermi level rises through the gap, the defect's charge goes from +1 to −1. (+1/−1) lies 2.03 eV above the valence-band top and 0.67 eV below the conduction-band bottom. It takes more than one electron at once (negative U), and there the charge 0 lies 0.60 eV higher.", "Counting from the valence-band top, the study from r²SCAN+rVV10's energies, in HSE06's gap of 2.1 eV, has (+1/−1) at 1.51 eV. That puts (+1/−1) 0.59 eV below HSE06's conduction-band bottom.", "At a charge of +1, it has 1 Se at 1.49 Å. At a charge of −1, it has 2 Zn at 1.70 to 1.76 Å."]}, "run_times": {"this_property": ["Our DFT code, r²SCAN DFPT permittivity and Born charges with their ground state (8 atoms, 100 k-points, 324-point k-mesh for the density and further k-points of its own for the field's response): 48 s on 16 vCPUs (AMD EPYC).", "Our DFT code, RPA@r²SCAN dielectric matrix at one q-point with its ground state (8 atoms, 4 k-points, 795 empty bands, 150 eV screening cutoff): 15 s on 16 vCPUs (AMD EPYC).", "Our DFT code, DD-RSH-CAM single point (8 atoms, 50 k-points): 56 s on 16 vCPUs (AMD EPYC).", "Our DFT code, r²SCAN single point, 2 runs (8 atoms): 9 s (50 k-points) and 14 s (196 k-points) on 4 vCPUs (AMD EPYC).", "Our DFT code, r²SCAN single point with band energies, 3 runs (8 atoms): from 7 s (50 k-points, bands at 3 k-points) to 16 s (50 k-points, bands at 58 k-points) on 4 vCPUs (AMD EPYC), summing to 33 s.", "Our DFT code, HSE06 single point (8 atoms, 50 k-points): 25 s on 16 vCPUs (AMD EPYC).", "Our DFT code, r²SCAN DFPT Γ-point phonons, permittivity and Born charges with their ground state (8 atoms, 100 k-points, 324-point k-mesh for the density and further k-points of its own for the field's response): 54 s on 16 vCPUs (AMD EPYC).", "pydefect, finite-size charge corrections, 14 runs: 2 to 3 s each on 4 vCPUs, summing to 35 s.", "Its runs, timed or not, include those on the perfect crystal, and the semilocal search for the defect's structures."]}}